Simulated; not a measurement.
{"formula": "Rb2AuBr2Cl2", "space_group": "P-1", "property": "effective masses", "method": {"name": "r²SCAN+rVV10 without spin–orbit coupling or phonons, as the bare bands' conductivity masses, averaged over each edge's carriers at 300 K", "program": "The DFT code and BoltzTraP2 26.3.1"}, "notes": ["A carrier's mass is the harmonic mean over directions.", "The distance to the next band is the least at one k-point, among the states within 0.1 eV of the edge.", "The moments are held in their order, which a real crystal may have lost at 300 K. Another order, even of nearly the same energy, can halve or double a heavy mass.", "Values are capped at 50 mₑ. A heavier mass is only rough, and the interpolation's noise can make it far too light.", "The remaining notes are on the crystal's structure and ground state.", "Without a U, the gap in r²SCAN+rVV10 of a compound with moments on an open d shell can be several times too narrow.", "r²SCAN+rVV10 can choose the wrong magnetic order, or give one to a crystal that really has none."], "caution": "Some of these results are doubtful; see the notes after them.", "structure": {"cell": {"a": 5.495, "b": 6.665, "c": 7.034, "alpha": 115.13, "beta": 98.27, "gamma": 91.19}, "sites": [["Rb", "2i", 0.2493, 0.6513, 0.3665], ["Au", "1a", 0, 0, 0], ["Br", "2i", 0.2939, 0.6857, 0.8999], ["Cl", "2i", 0.1953, 0.1446, 0.3699]], "relaxed_in": "r²SCAN+rVV10", "starting_structure": "a calculated one from the Alexandria database"}, "values": {"electron_mass_mₑ": 8.7, "electron_masses_by_direction_mₑ": {"at 12° from [011]": 4.0, "at 12° from [101]": 12, "at 15° from [11−1]": "over 50"}, "electron_density_of_states_mass_mₑ": 12, "effective_density_of_conduction_states_at_300_K_per_cm3": 1.1e+21, "distance_to_the_next_conduction_band_of_its_spin_eV": 1.94, "hole_mass_mₑ": 6.9, "hole_masses_by_direction_mₑ": {"at 22° from [1−1−1]": 2.9, "at 11° from [101]": 13, "at 12° from [110]": "over 50"}, "hole_density_of_states_mass_mₑ": 14, "effective_density_of_valence_states_at_300_K_per_cm3": 1.3e+21, "distance_to_the_next_valence_band_of_its_spin_eV": 1.21}, "ground_state": {"method": "r²SCAN+rVV10", "program": "dft", "energy_above_hull_meV_per_atom": 59, "magnetic_order": "antiferromagnetic"}, "notes_on_the_results": {"notes": ["Electrons: 4.00 mₑ at 12° from [011], 11.9 at 12° from [101] and 100 at 15° from [11−1], with a harmonic mean of 8.72. Their density-of-states mass, with all bands and valleys, is 12.1 mₑ. At the edge's own wavevector, the next band of its spin lies 2.57 eV higher. Among the states within 0.1 eV of the edge, that vertical distance falls to about 1.94 eV.", "Holes: 2.87 mₑ at 22° from [1−1−1], 13.3 at 11° from [101] and 100 at 12° from [110], with a harmonic mean of 6.93. Their density-of-states mass, with all bands and valleys, is 13.8 mₑ. At the edge's own wavevector, the next band of its spin lies 1.49 eV lower. Among the states within 0.1 eV of the edge, that vertical distance falls to about 1.21 eV.", "The gap of these bands, 0.71 eV, is well under HSE06's, 1.56, so their edges may be other states than the real ones, or have other shapes.", "The magnetic cell is twice as large as the crystal's primitive cell. That folds the bands, so the next band can be the same one, brought from another wavevector."], "on_the_method": {"known_error": "We have no test on magnets or on bands as narrow as its electrons' and holes', whose masses depend strongly on the functional, and whose real carriers often hop as small polarons."}}, "run_times": {"this_property": ["r²SCAN+rVV10 single point with band energies, 6 runs (14 atoms, 90 k-points, spin-polarised): from 24 s (bands at 2 k-points) to 1.8 min (bands at 307 k-points) on 16 vCPUs (Intel Xeon), summing to 7.1 min.", "BoltzTraP2, band interpolation and Boltzmann transport (14 atoms, 4 bands, 595 irreducible k-points): 5 s on 4 vCPUs (AMD EPYC).", "Together these used 1.9 vCPU-hours."]}}